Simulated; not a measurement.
{"formula": "Y3Ir4Ge13", "space_group": "Pm-3n", "property": "Bader charges", "method": {"name": "r²SCAN, with Bader's analysis of the density", "program": "our DFT code", "known_error": "In our tests on over 100 crystals, our DFT code's and VASP's mean charges of an element differed by 0.01 e in the median, and by about 0.3 e at most, in perchlorates, where our DFT code's match a calculation with all the electrons."}, "notes": ["Sites are numbered by element in the order of the structure's list, and are given only where an element's atoms differ by 0.05 e or more.", "A Bader charge is not an oxidation state: in a salt it's usually smaller, and in an alloy it also counts how the atoms share the space.", "Our own script averages the atoms' charges, and gives any maximum of the density on a bond between two like atoms of a non-metal or metalloid to those atoms.", "Electrons between the atoms, as in an electride, count as an atom's unless the density has a maximum there.", "The values leave out spin–orbit coupling."], "values": {"mean_charges_e": {"Y": 1.76, "Ir": -1.2, "Ge": -0.04}, "charges_of_unlike_sites_e": {"Ge1": -0.17, "Ge2": -0.03}, "mean_basin_volumes_Å3": {"Y": 14.7, "Ir": 20.9, "Ge": 18.1}}, "structure": {"cell": {"a": 8.987}, "sites": [["Y", "6c", 0.25, 0, 0.5], ["Ir", "8e", 0.25, 0.25, 0.25], ["Ge", "2a", 0, 0, 0], ["Ge", "24k", 0, 0.1443, 0.3053]], "relaxed_in": "r²SCAN", "starting_structure": "a calculated one from the Materials Project"}, "ground_state": {"method": "r²SCAN", "program": "our DFT code", "energy_above_hull_meV_per_atom": 56, "magnetic_order": "none"}, "run_times": {"this_property": ["Our DFT code, r²SCAN single point with Bader charges (40 atoms, 128 k-points): 50 s on 16 vCPUs (AMD EPYC)."]}}